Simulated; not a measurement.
{"formula": "Sr2Sb2O2Se3", "space_group": "C2/m", "property": "band gap under pressure", "method": {"name": "r²SCAN, from cells of slightly less and more volume with the shape and atoms relaxed, at 0 K", "program": "dft", "known_error": "In our tests of r²SCAN on nine mostly stiff crystals without moments, the gap's dE/d ln V was on average 1.0 eV from the measured one and its dE/dP 7 meV per GPa, though a soft crystal's error per GPa can be many times that."}, "notes": ["The slopes leave out spin–orbit coupling, which can change them.", "The remaining notes are on the crystal's structure and ground state.", "A measured crystal that otherwise matches it is reported with a distortion to a lower symmetry, which the calculated one lacks."], "caution": "Some of these results are doubtful; see the notes after them.", "structure": {"cell": {"a": 13.393, "b": 4.036, "c": 9.559, "beta": 123.41}, "sites": [["Sr", "4i", 0.1022, 0, 0.3938], ["Sb", "4i", 0.3082, 0, 0.8553], ["O", "4i", 0.3137, 0, 0.6547], ["Se", "2a", 0, 0, 0], ["Se", "4i", 0.3686, 0, 0.2966]], "relaxed_in": "r²SCAN", "starting_structure": "a measured one from the Crystallography Open Database"}, "values": {"gap_slope_with_pressure_meV_per_GPa": -37.9, "gap_slope_with_log_volume_eV": 1.53, "least_direct_gap_slope_with_log_volume_eV": 0.81, "hydrostatic_bulk_modulus_GPa": 40.4}, "ground_state": {"method": "r²SCAN", "program": "dft", "energy_above_hull_meV_per_atom": 0, "band_gap_eV": 0.94, "band_gap_with_spin_orbit_eV": 0.88, "magnetic_order": "none"}, "notes_on_the_results": {"notes": ["With 2% less and more volume (steps of 0.02 in ln V), and the shape and atoms relaxed, the pressure changes by +0.86 and −0.75 GPa, which is a bulk modulus of 40.4 GPa. Each 1% of volume changes a by 0.43%, b by 0.22% and c by 0.49%, and the angles too.", "The r²SCAN gap changes by −33 meV when squeezed and by +28 meV when stretched, so dE/d ln V is 1.53 eV and dE/dP is −37.9 meV per GPa.", "The least direct gap changes by −17 meV when squeezed and by +15 meV when stretched, so its dE/d ln V is 0.81 eV and its dE/dP is −20.0 meV per GPa.", "A slope of under 1 eV in the volume is within the method's error, so even its sign is unsure.", "The remaining notes are on the crystal's structure and ground state.", "The crystal's relaxation began in space group P2_1/c with 18 atoms in the primitive cell, and ended within 0.03 Å of the higher symmetry of space group C2/m.", "Without spin–orbit coupling, a narrow gap in r²SCAN of a compound of Sb, Te, Hg or Tl can be too wide as well as too narrow."]}, "run_times": {"this_property": ["r²SCAN relaxation in a fixed cell, 7 runs (9 atoms, 200 k-points): from 14 s (5 steps) to 17 s (4 steps) on 16 vCPUs, summing to 1.9 min.", "r²SCAN single point with band energies, 3 runs (9 atoms, 108 k-points, bands at 61 k-points): 15 to 16 s each on 4 vCPUs (AMD EPYC), summing to 46 s.", "Together these used 33 vCPU-minutes."]}}